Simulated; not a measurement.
{"formula": "C12H8ClFN4O7", "space_group": "P-1", "property": "relaxed structure and formation energy", "method": {"name": "r²SCAN+rVV10", "program": "dft", "known_error": "On molecular and organic crystals with hydrogen in our tests, none with a Hubbard U, it put 14 formation energies 0.1 eV per atom below their measured enthalpies, and made volumes 5% too small, on average. Its competing phases and elements may have used any of our builds. Put on one zero, their energies agreed within 0.13 meV per atom in nine of ten, but about one magnetic run in fifty ended in another state."}, "notes": ["The hull is built from a list of measured and predicted phases of these elements, in the same method. Most of those were relaxed by a learned potential and then loosely by DFT, which in a few left the potential's cell as it was.", "The formation energy leaves out zero-point energy, which matters with so much hydrogen, and in our tests those of compounds rich in N–H bonds lay 0.06 to 0.19 eV per atom below their measured enthalpies.", "The cohesive energy is relative to free atoms, and not to free molecules.", "An organic compound can lie far above the hull and still keep, since its bonds change only over high barriers.", "The groups are judged by their atoms' distances, and leave out bonds to metals.", "A label such as C1 counts that element's sites, in the structure's order.", "The formation energy is relative to graphite, H₂ molecules, O₂ molecules, N₂ molecules, Cl₂ molecules and F₂ molecules.", "Our list of phases has no other structure of this formula, so none was compared.", "In a crystal of molecules, the gap in r²SCAN+rVV10 was typically 35 to 45% narrower than by G₀W₀ in our tests."], "structure": {"cell": {"a": 4.41, "b": 11.725, "c": 13.208, "alpha": 93, "beta": 89.68, "gamma": 95.74}, "sites": [["C", "2i", 0.0191, 0.3486, 0.2233], ["C", "2i", 0.0452, 0.3069, 0.6276], ["C", "2i", 0.0763, 0.7649, 0.7631], ["C", "2i", 0.0724, 0.2455, 0.7135], ["C", "2i", 0.1122, 0.8563, 0.278], ["C", "2i", 0.1033, 0.5961, 0.855], ["C", "2i", 0.1626, 0.7354, 0.4474], ["C", "2i", 0.2981, 0.8324, 0.8275], ["C", "2i", 0.3204, 0.8987, 0.3523], ["C", "2i", 0.3103, 0.6543, 0.9228], ["C", "2i", 0.3459, 0.8371, 0.4382], ["C", "2i", 0.4019, 0.768, 0.9087], ["H", "2i", 0.0271, 0.8705, 0.1259], ["H", "2i", 0.0965, 0.0239, 0.8031], ["H", "2i", 0.1845, 0.3946, 0.2745], ["H", "2i", 0.2349, 0.2774, 0.7721], ["H", "2i", 0.2789, 0.9753, 0.1748], ["H", "2i", 0.399, 0.6124, 0.9858], ["H", "2i", 0.4627, 0.9783, 0.3433], ["H", "2i", 0.5078, 0.8656, 0.4979], ["O", "2i", 0.0712, 0.9029, 0.6447], ["O", "2i", 0.15, 0.4238, 0.9255], ["O", "2i", 0.1961, 0.1009, 0.0407], ["O", "2i", 0.2299, 0.5644, 0.1759], ["O", "2i", 0.3064, 0.2298, 0.3532], ["O", "2i", 0.377, 0.9376, 0.8198], ["O", "2i", 0.4417, 0.1993, 0.9265], ["N", "2i", 0.0016, 0.4773, 0.8687], ["N", "2i", 0.0612, 0.1837, 0.3206], ["N", "2i", 0.0807, 0.9227, 0.1889], ["N", "2i", 0.3997, 0.1733, 0.0152], ["Cl", "2i", 0.262, 0.4353, 0.6128], ["F", "2i", 0.1863, 0.6755, 0.5298]], "relaxed_in": "r²SCAN+rVV10", "before_relaxation": {"source": "a measured one from the Crystallography Open Database", "space_group": "P-1", "cell": {"a": 4.405, "b": 11.988, "c": 13.701, "alpha": 90.06, "beta": 91.8, "gamma": 97.74}, "sites": [["C", "2i", 0.0104, 0.3489, 0.225], ["C", "2i", 0.0676, 0.309, 0.6315], ["C", "2i", 0.0815, 0.7643, 0.7626], ["C", "2i", 0.0891, 0.2458, 0.7156], ["C", "2i", 0.0979, 0.8561, 0.2782], ["C", "2i", 0.1104, 0.5968, 0.8535], ["C", "2i", 0.1372, 0.7314, 0.4431], ["C", "2i", 0.295, 0.8322, 0.827], ["C", "2i", 0.3048, 0.8963, 0.3524], ["C", "2i", 0.3131, 0.6547, 0.9212], ["C", "2i", 0.3238, 0.8327, 0.4363], ["C", "2i", 0.3986, 0.768, 0.9069], ["H", "2i", 0.026, 0.8832, 0.1376], ["H", "2i", 0.08, 0.0329, 0.8013], ["H", "2i", 0.1546, 0.3894, 0.2695], ["H", "2i", 0.2287, 0.2718, 0.7675], ["H", "2i", 0.262, 0.9739, 0.1817], ["H", "2i", 0.3905, 0.6174, 0.9758], ["H", "2i", 0.4318, 0.9663, 0.346], ["H", "2i", 0.4635, 0.8586, 0.4882], ["O", "2i", 0.0806, 0.9019, 0.6437], ["O", "2i", 0.1605, 0.4269, 0.9267], ["O", "2i", 0.1858, 0.105, 0.0408], ["O", "2i", 0.2124, 0.567, 0.1793], ["O", "2i", 0.3048, 0.2297, 0.3532], ["O", "2i", 0.3721, 0.9376, 0.8195], ["O", "2i", 0.4639, 0.1953, 0.932], ["N", "2i", 0.0134, 0.4775, 0.8673], ["N", "2i", 0.056, 0.1838, 0.3214], ["N", "2i", 0.0749, 0.925, 0.1907], ["N", "2i", 0.4035, 0.1732, 0.0174], ["Cl", "2i", 0.2899, 0.4377, 0.6194], ["F", "2i", 0.155, 0.6695, 0.5243]]}}, "values": {"formation_energy_eV_per_atom": -0.227, "energy_above_hull_meV_per_atom": 522, "cohesive_energy_eV_per_atom": 4.85, "band_gap_eV": 2.03, "gap_is_direct": false, "least_direct_gap_eV": 2.14, "density_g_per_cm3": 1.83, "volume_Å3_per_atom": 10.28, "magnetic_order": "none", "covalent_groups_of_non_metals_per_formula_unit": {"C6H2N3O7": 1, "C6H6ClFN": 1}, "dimensions_of_bonding": 0, "is_polar": false, "nearest_neighbours_Å": {"H–N": 1.02, "C–H": 1.08, "O–N": 1.23, "C–O": 1.26, "C–F": 1.34, "C–C": 1.38, "C–Cl": 1.72}, "neighbours": {"C1, C4, C9, C10 and C11": "1 H at 1.08 Å and 2 C at 1.38 to 1.39 Å (C–C–C 118 to 120°)", "C2": "2 C at 1.39 Å (120° apart) and 1 Cl at 1.72 Å", "C3, C5, C6 and C12": "2 C at 1.38 to 1.45 Å and 1 N at 1.44 to 1.46 Å", "C7": "1 F at 1.34 Å and 2 C at 1.38 and 1.39 Å", "C8": "1 O at 1.26 Å and 2 C at 1.45 Å", "H1": "1 N at 1.02 Å, facing 1 O at 2.25 Å (N–H···O 127°)", "H2 and H5": "1 N at 1.04 to 1.05 Å, facing 1 O at 1.70 to 1.74 Å (N–H···O 167°)", "H3, H4, H6, H7 and H8": "1 C at 1.08 Å", "O1, O2, O3, O4, O5 and O7": "1 N at 1.23 Å", "O6": "1 C at 1.26 Å", "N1, N2 and N4": "2 O at 1.23 Å (123 to 124° apart) and 1 C at 1.44 to 1.45 Å", "N3": "3 H (1 at 1.02, 1 at 1.04 and 1 at 1.05 Å) and 1 C at 1.46 Å", "Cl": "1 C at 1.72 Å", "F": "1 C at 1.34 Å"}, "lowest_mixture_of_other_formulas": [{"formula": "CO2", "space_group": "Pa-3", "share_of_atoms": 0.25, "formation_energy_eV_per_atom": -1.384, "structure_is_from": "the Materials Project"}, {"formula": "C", "share_of_atoms": 0.235}, {"formula": "NH4Cl", "space_group": "P-43m", "share_of_atoms": 0.182, "formation_energy_eV_per_atom": -0.706, "structure_is_from": "the Materials Project"}, {"formula": "C3H3O3N3", "space_group": "C2/c", "share_of_atoms": 0.182, "formation_energy_eV_per_atom": -0.711, "structure_is_from": "the Materials Project"}, {"formula": "NH4HF2", "space_group": "Pmna", "share_of_atoms": 0.121, "formation_energy_eV_per_atom": -1.183, "structure_is_from": "the Materials Project"}, {"formula": "N2", "space_group": "P4_2/mnm", "share_of_atoms": 0.03, "formation_energy_eV_per_atom": -0.047, "structure_is_from": "the Materials Project"}], "energy_above_that_mixture_meV_per_atom": 522}, "measured": ["Measured at 200 K: a = 4.405 Å, b = 11.988 Å, c = 13.701 Å, α = 90.06°, β = 91.80° and γ = 97.74° (Sarojini et al., Acta Crystallographica E, 2013; COD 2237267). The relaxed volume is 5.3% smaller. In the measured cell, the relaxed fractional coordinates put every atom but H within 0.17 Å of its measured place, and every H within 0.24 Å. A measured place of H is often rough, above all where it was found with X-rays, which hardly see H and put it too near the atom that it is bonded to."], "notes_on_the_results": {"notes": ["DFT reaches this structure both by itself and after a learned potential has taken the relaxation's first steps. No distortion of lower symmetry was looked for, except any that an order of spins or orbitals brings, so the crystal may be unstable against one.", "Its volume ends 5% smaller than in the measured structure from which it began. The calculation leaves out thermal and zero-point expansion.", "The strongest bonds, judged by their lengths, form separate C₆H₂O₇N₃ and C₆H₆NClF groups, and the shortest contact between those is H–O at 1.70 Å. Between atoms other than H it is O–N at 2.73 Å.", "No moments survive from a start with parallel spins.", "The band gap is indirect, from the zone-boundary point k = (0.5, −0.5, 0) to the zone-boundary point k = (0, 0, 0.5). The least direct gap lies at the zone-boundary point k = (0, 0.5, 0). Here k is in the reciprocal axes of the conventional cell."]}, "run_times": {"relaxation_and_ground_state": ["The learned potential PET-MAD, first guess at the structure, which DFT may not use (66 atoms): 55 s on 4 vCPUs (AMD EPYC).", "r²SCAN+rVV10 single point, 2 runs (66 atoms, 16 k-points, spin-polarised): 31 to 36 s each on 16 vCPUs (Intel Xeon).", "r²SCAN+rVV10 relaxation, 5 runs (66 atoms): from 9 s (12 k-points, 2 steps) to 58 s (64 k-points, 2 steps) on 16 vCPUs (Intel Xeon), summing to 2.8 min.", "r²SCAN+rVV10 single point with band energies, 2 runs (66 atoms, 16 k-points): 26 s (bands at 73 k-points) and 38 s (bands at 52 k-points) on 16 vCPUs (Intel Xeon).", "Together these used 84 vCPU-minutes."]}}